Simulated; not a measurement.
{"formula": "MgIr", "space_group": "Cmmm", "property": "Mössbauer parameters", "of": {"nucleus": "193Ir"}, "method": {"name": "r²SCAN", "program": "dft", "known_error": "These runs use's own PAW data, which differ from the ground state's."}, "notes": ["Spin–orbit coupling is left out, which can move the gradients at and beside Ir. In our tests it moved some heavy elements' by next to nothing, and Bi's in Bi₂Se₃ by over half.", "Where the asymmetry is near 1, the signs and Vzz's axis say little."], "caution": "The crystal's structure or ground state is in some doubt; see the notes after the results.", "structure": {"cell": {"a": 3.021, "b": 13.687, "c": 4.379}, "sites": [["Mg", "2a", 0, 0, 0], ["Mg", "4j", 0, 0.1568, 0.5], ["Ir", "2c", 0.5, 0, 0.5], ["Ir", "4i", 0, 0.3276, 0]], "relaxed_in": "r²SCAN", "starting_structure": "a calculated one from the Alexandria database"}, "values": {"sites": {"Ir1": {"isomer_shift_mm_per_s": -0.33, "quadrupole_splitting_mm_per_s": -2.14, "Vzz_1e21_V_per_m2": -13.5, "asymmetry": 0.4, "Vzz_axis": "along a"}, "Ir2": {"isomer_shift_mm_per_s": 0.23, "quadrupole_splitting_mm_per_s": 0.24, "Vzz_1e21_V_per_m2": 1.4, "asymmetry": 0.82, "Vzz_axis": "along b"}}, "mean_isomer_shift_mm_per_s": 0.04}, "ground_state": {"method": "r²SCAN", "program": "dft", "energy_above_hull_meV_per_atom": 92, "magnetic_order": "none"}, "notes_on_the_results": {"notes": ["The parameters are for atoms at rest. Velocities are for the γ ray of 73 keV. The splitting has the sign of eQVzz, for the ground level's tabulated quadrupole moment Q of +751 mb (Stone, IAEA, INDC(NDS)-0833, 2021). A site's number counts its element's sites in the structure's order.", "By Löwdin's projections in the DFT code, Ir1's d orbitals hold 8.65 electrons, and dxy + dx²−y² − (dxz + dyz)/2 − dz² is 0.00, with z along the axis of Vzz; Ir2's d orbitals hold 8.35 electrons, and dxy + dx²−y² − (dxz + dyz)/2 − dz² is +0.29, with z along the axis of Vzz. These counts move charge from anions to cations, so they compare only between sites with like neighbours, and to about 0.03 electron. A positive imbalance makes Vzz more positive, but uneven p orbitals, which aren't counted, often outweigh it.", "The isomer shift is against Ir metal, from the density at the nucleus by a straight line that is fitted to the measured shifts of 7 sites. So few sites make the known error itself unsure, and five of them are complex ions, which we calculated in salts of our own choice.", "The remaining notes are on the crystal's structure and ground state.", "The crystal lies 92 meV per atom above another structure of this formula, one from the Materials Project in space group Cmce."]}, "run_times": {"this_property": ["r²SCAN single point with electric field gradients (6 atoms, 4,480 k-points): 2.2 min on 4 vCPUs (Intel Xeon).", "r²SCAN single point with electric field gradients on a coarser k-mesh as a check (6 atoms, 2,304 k-points): 73 s on 4 vCPUs (Intel Xeon).", "r²SCAN single point (6 atoms, 960 k-points): 21 s on 4 vCPUs (Intel Xeon).", "Together these used 15 vCPU-minutes."]}}